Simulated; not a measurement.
{"formula": "Bi2FeAlO6", "space_group": "R3", "property": "lattice thermal conductivity", "of": {"temperature_K": 300}, "method": {"name": "the phonons' Boltzmann equation with three-phonon, four-phonon and isotope scattering but none by spins, and wave-like tunnelling between branches, on forces from r²SCAN+U", "program": "The DFT code, phono3py 4.13 and FourPhonon 1.3, with our own scripts for the force constants", "known_error": "In our test of r²SCAN near 300 K on 7 crystals with such strongly damped phonons, it was typically a factor of 1.4 from the measured value, and mostly too low. None of those was a metal or a magnet, or held hydrogen."}, "notes": ["The crystal is taken as perfectly ordered, and any mixing of its elements on one kind of site, as in a solid solution, would usually lower the conductivity, and greatly if their masses differ widely.", "The conductivity is a mean over directions, for the perfect lattice as it is at 0 K, whether or not that survives to this temperature.", "The force constants were fitted to the forces in 70 randomly displaced supercells, with Born charges found by perturbation theory with PBEsol+U, on the crystal as relaxed in that, with a U of 3.5 eV on Fe.", "The strongest bonds set the cubic forces' share, which says little of a loosely held atom.", "The carriers' medians are weighted by the heat that each mode carries, and that of the free path needn't be the product of the other two. These medians follow whichever modes still carry the heat, so more scattering can raise them.", "Branches are counted from the lowest at each wavevector.", "The phonons' mesh has 729 wavevectors, and a listed mode's share of the heat is that of all its equivalent wavevectors together. The modes nearest Γ also stand for the longer waves that the mesh misses, so their shares, and those of the lowest frequencies, depend on the mesh.", "Tunnelling between branches is in the conductivity, and is left out of the shares of the heat and of the medians.", "An element's sites are numbered in the order in which the structure lists them.", "The heat capacity and the diffusivity too are the vibrations' alone.", "Wavevectors q are in the reciprocal axes of the conventional cell.", "The vibrations are calculated without spin–orbit coupling, which can shift them with such heavy atoms.", "The remaining notes are on the crystal's structure and ground state.", "In our tests on oxides, the gap in r²SCAN with a U missed measured ones by 0.5 eV on average, and was about as often too wide as too narrow.", "r²SCAN+U can choose the wrong magnetic order, or give one to a crystal that really has none."], "caution": "Some of these results are doubtful; see the notes after them.", "structure": {"cell": {"a": 5.488, "c": 13.665}, "sites": [["Bi", "3a", 0, 0, 0], ["Bi", "3a", 0, 0, 0.4974], ["Fe", "3a", 0, 0, 0.2234], ["Al", "3a", 0, 0, 0.7188], ["O", "9b", 0.1143, 0.7755, 0.7861], ["O", "9b", 0.124, 0.3573, 0.2907]], "relaxed_in": "r²SCAN+U (U = 2.5 eV on Fe)", "starting_structure": "a calculated one from the Open Quantum Materials Database"}, "values": {"conductivity_W_per_m_K": 3.4, "conductivity_by_axis_W_per_m_K": {"a": 3.4, "b": 3.4, "c": 3.4}, "isotopically_pure_conductivity_W_per_m_K": 3.4, "conductivity_in_100_nm_grains_W_per_m_K": 2.3, "conductivity_by_axis_within_one_100_nm_grain_W_per_m_K": {"a": 2.4, "b": 2.4, "c": 2.1}, "frequency_below_which_heat_is_carried_in_100_nm_grains_cm-1": {"50%": 56, "90%": 240}, "percent_of_heat_by_the_lowest_three_branches_in_100_nm_grains": 68, "lattice_thermal_diffusivity_mm2_per_s": 1.2, "isochoric_heat_capacity_MJ_per_m3_K": 2.77, "heat_carriers": {"median_free_path_nm": 51, "median_speed_km_per_s": 2.8, "median_lifetime_ps": 14, "percent_of_heat_capacity_that_carries_half_the_heat": 0.25}, "frequency_below_which_heat_is_carried_cm-1": {"50%": 43, "90%": 178}, "percent_of_heat_by_frequency_cm-1": {"0 to 50": 58, "50 to 100": 28, "100 to 150": 3, "150 to 200": 3, "200 to 250": 2, "250 to 300": 1, "over 300": 4}, "percent_of_heat_by_branch": {"1": 15, "2": 29, "3": 36, "4": 1, "5": 5, "6": 2, "7 to 30": 11}, "modes_that_carry_the_most_heat": [{"branch": 3, "at": "q = (1/9, 0, 0)", "equivalent_wavevectors": 6, "frequency_cm-1": 43, "speed_km_per_s": 5.1, "lifetime_ps": 24, "percent_of_heat": 10.7}, {"branch": 3, "at": "q = (0, 0, 1/3)", "equivalent_wavevectors": 2, "frequency_cm-1": 43, "speed_km_per_s": 5.0, "lifetime_ps": 62, "percent_of_heat": 10.3}, {"branch": 2, "at": "q = (1/9, 0, 0)", "equivalent_wavevectors": 6, "frequency_cm-1": 22, "speed_km_per_s": 2.8, "lifetime_ps": 54, "percent_of_heat": 7.3}, {"branch": 1, "at": "q = (1/9, 0, 0)", "equivalent_wavevectors": 6, "frequency_cm-1": 22, "speed_km_per_s": 2.9, "lifetime_ps": 33, "percent_of_heat": 4.7}, {"branch": 3, "at": "q = (1/9, 0, 1/3)", "equivalent_wavevectors": 6, "frequency_cm-1": 59, "speed_km_per_s": 4.5, "lifetime_ps": 14, "percent_of_heat": 4.6}, {"branch": 3, "at": "q = (0, 1/9, 1/3)", "equivalent_wavevectors": 6, "frequency_cm-1": 56, "speed_km_per_s": 4.5, "lifetime_ps": 14, "percent_of_heat": 4.4}, {"branch": 2, "at": "q = (1/9, 0, 1/3)", "equivalent_wavevectors": 6, "frequency_cm-1": 35, "speed_km_per_s": 2.8, "lifetime_ps": 34, "percent_of_heat": 4.1}, {"branch": 2, "at": "q = (0, 1/9, 1/3)", "equivalent_wavevectors": 6, "frequency_cm-1": 35, "speed_km_per_s": 2.8, "lifetime_ps": 33, "percent_of_heat": 4.1}], "heat_capacity_weighted_anharmonic_linewidth_percent_of_frequency": 4.2, "cubic_forces_at_classical_thermal_displacements_percent_of_harmonic": 13, "four_phonon_percent_of_heat_carrying_phonons_scattering": 13, "tunnelling_percent_of_conductivity": 15}, "ground_state": {"method": "r²SCAN+U", "program": "dft", "energy_above_hull_meV_per_atom": 45, "magnetic_order": "antiferromagnetic"}, "notes_on_the_results": {"notes": ["The forces are those of the antiferromagnetic state that was calculated, at 0 K. Its spins then have less symmetry than the crystal, so the fit averages the force constants over their domains, and misses the harmonic forces by 0.8%. Heat that the spins carry is left out, and so is their scattering of phonons. That scattering would lower the lattice's part, above all where the spins are disordered. In our test at 300 K, MnF₂, MnO and MnTe, and NiO and Fe₂O₃ with a U, came out at 0.7 to 1.4 times their measured conductivities, but Cr₂O₃ at 3.4 times.", "The conductivity would be 14% higher without four-phonon scattering, and unchanged in the relaxation-time approximation.", "Our own correction for the longest sound waves, which phono3py's mesh samples poorly, gives 18% of the conductivity.", "The grains' walls are taken to scatter every phonon. The conductivity in grains includes 0.53 W/(m K) of tunnelling, which was calculated again with the walls' scattering added to the modes' widths. The values by axis within one grain include tunnelling.", "Tunnelling isn't calculated again for the mean values without four-phonon scattering and with one isotope of each element, but is held at 0.53 W/(m K).", "By the fitted force constants, the lowest optical mode at Γ is 82 cm⁻¹, moving the atoms mostly perpendicular to c, with 91% of its kinetic energy on Bi (49% on Bi2 and 41% on Bi1); and the lowest mode of the waves that double the cell, at q = (0, 1/2, 1), is 54 cm⁻¹, moving the atoms mostly perpendicular to c, with 94% of its kinetic energy on Bi (77% on Bi2 and 17% on Bi1). A mode can be low because its atoms are heavy, so these shares needn't show which atom is held most loosely.", "At 300 K its phonons are strongly damped. Heat then also shifts their frequencies, which is left out, and can change the value by a third or more.", "A separate calculation of its harmonic spectrum, by frozen waves, found no imaginary mode at its own wavevectors."]}, "run_times": {"this_property": ["Drawing of randomly displaced supercells: 3 s on 4 vCPUs (AMD EPYC).", "r²SCAN+U single point, 74 runs (spin-polarised): from 10 s (60 atoms, 6 k-points) to 63 s (100 atoms, 6 k-points) on 16 vCPUs (AMD EPYC), summing to 31 min.", "PBEsol+U single point (20 atoms, 36 k-points, spin-polarised): 17 s on 4 vCPUs (AMD EPYC).", "PBEsol+U single point (20 atoms, 168 k-points, spin-polarised): 22 s on 16 vCPUs (AMD EPYC).", "PBEsol+U relaxation (20 atoms, 36 k-points, spin-polarised, 6 steps): 12 s on 16 vCPUs (AMD EPYC).", "PBEsol+U single point with band energies, 3 runs (20 atoms, 168 k-points, spin-polarised): from 30 s (bands at 38 k-points) to 45 s (bands at 152 k-points) on 16 vCPUs (AMD EPYC), summing to 1.8 min.", "PBEsol+U DFPT permittivity and Born charges with their ground state (20 atoms, 64 k-points, further k-points of its own for the field's response, spin-polarised): 97 s on 16 vCPUs (AMD EPYC).", "phono3py and FourPhonon, phonon Boltzmann transport with three-phonon scattering and randomly sampled four-phonon processes, after a fit of force constants to given forces (10 atoms, 729 three-phonon q-points): 3.1 min on 16 vCPUs (Intel Xeon).", "Together these used 10 vCPU-hours."]}}